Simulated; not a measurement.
{"formula": "MgTa2O6", "space_group": "P4_2/mnm", "property": "point defect", "of": {"defect": "O vacancy", "site": ["O", "8j", 0.2977, 0.2977, 0.3244]}, "method": {"name": "HSE06 supercell at one k-point, with the atoms held where r²SCAN left them after a search in PBEsol, and corrected for its size", "program": "VASP 6.6.1, with our DFT code for the band gap and the permittivities, and pydefect 0.10.1 for the correction", "known_error": "Seven anion vacancies' levels were 0.5 eV from measured ones on average."}, "notes": ["VASP then ran HSE06 on four of the defect's structures and on the perfect cell, with the atoms held. Those are the states that were stable in r²SCAN or might become so, and the hybrid hasn't tested any other charge. The valence-band top is the perfect cell's highest level, moved by r²SCAN's step from its k-point to the true top, and the gap of 4.4 eV is HSE06's by our DFT code. These values leave out spin–orbit coupling, which hardly changes the ground state's gap.", "The remaining notes are on the crystal's structure and ground state.", "A real form can lie above another if it is made at high pressure or temperature. DFT can also misrank two forms, as r²SCAN puts rutile above anatase, and hcp Co above bcc.", "In a wide-gap oxide of Ti, V, Nb, Ta, Mo or W, the gap in r²SCAN is typically 0 to 15% below the measured edge of absorption, by our tests."], "caution": "Some of these results are doubtful; see the notes after them.", "values": {"host_band_gap_eV": 4.4, "stable_charges": [2, 1, 0], "further_charges_may_be_stable": true, "transition_levels": [{"charges": "+2/+1", "above_valence_band_eV": 3.82, "below_conduction_band_eV": 0.58}, {"charges": "+1/0", "above_valence_band_eV": 3.97, "below_conduction_band_eV": 0.44}]}, "structure": {"cell": {"a": 4.724, "c": 9.191}, "sites": [["Mg", "2a", 0, 0, 0], ["Ta", "4e", 0, 0, 0.3322], ["O", "4f", 0.3106, 0.3106, 0], ["O", "8j", 0.2977, 0.2977, 0.3244]], "relaxed_in": "r²SCAN", "starting_structure": "a measured one from the Crystallography Open Database"}, "ground_state": {"method": "r²SCAN", "program": "our DFT code", "energy_above_hull_meV_per_atom": 6, "magnetic_order": "none"}, "notes_on_the_results": {"notes": ["Charges from +2 to 0 were calculated, in a supercell of 90 atoms whose images lie 10.3 Å apart. There, at one mean-value k-point, away from Γ, VASP relaxed seven defect structures with PBEsol, and then, with r²SCAN, the best at each charge that the defect held. A relaxation stops, often at its first step in the second functional, once it is predicted to gain under 4 meV more in the first or 8 meV in the second, and that gain is counted. One that runs out of steps may have up to 50 meV left. The size correction (after Kumagai and Oba) uses a static permittivity of 31 to 32 by axis. Of two sites it is on the one that is lowest at a charge of +2, by 0.04 eV in PBEsol. Its other charges were started only there, and on another site its levels may differ.", "As the Fermi level rises through the gap, the defect's charge goes from +2 to +1, then 0. (+2/+1) lies 3.82 eV above the valence-band top and 0.58 eV below the conduction-band bottom. (+1/0) lies 3.97 eV above the valence-band top and 0.44 eV below the conduction-band bottom. No negative state was found to be stable in the gap.", "Counting from the valence-band top, the study from r²SCAN's energies, in the same gap, has (+2/+1) at 3.60 eV; (+1/0) unsettled at 4.02 eV. That study's energy at a charge of +1 isn't plain r²SCAN's, whose self-interaction tends to spread a carrier. The trapped electron's energy is taken from its orbital, as calculated in the same structure without that carrier.", "At a charge of +2, its 2 nearest Ta (at first 1.98 Å away) move about 0.35 Å outwards, and its nearest Mg (at first 2.11 Å away) moves about 0.25 Å outwards. At a charge of +1, with one unpaired electron and 44% of the atoms' spin on one Ta, its 2 nearest Ta (at first 1.98 Å away) move about 0.15 Å outwards, and its nearest Mg (at first 2.11 Å away) moves about 0.15 Å outwards. At a charge of 0, its 2 nearest Ta (at first 1.98 Å away) move about 0.05 Å inwards, and its nearest Mg (at first 2.11 Å away) moves about 0.05 Å outwards.", "With self-interaction taken out, the study in r²SCAN traps an electron 0.81 eV from the conduction-band bottom, at a charge of +1. Methods can differ by half an eV or more on such a carrier, even on one structure.", "No run was made at a negative charge, since the search stops where PBEsol shows no level of the defect's own for more electrons, so such a state isn't ruled out.", "The charge +1 is stable by only 0.08 eV, which is within this method's error, so it may not be stable at all. In such a compound of Ta, HSE06's gap may be too wide as well as too narrow, and the levels' depths err with it.", "The remaining notes are on the crystal's structure and ground state.", "The crystal lies 6 meV per atom above another structure of this formula, one built by analogy with a form of CdTa₂O₆, in space group Pbcn."]}, "run_times": {"this_property": ["Our DFT code, r²SCAN single point (18 atoms, 75 k-points): 5 s on 4 vCPUs (Intel Xeon 6975P-C).", "Our DFT code, HSE06 single point with band energies (18 atoms, 32 k-points, bands at 1 k-point): 23 s on 16 vCPUs (AMD EPYC).", "Our DFT code, r²SCAN single point with band energies (18 atoms, 108 k-points, bands at 4 k-points): 11 s on 4 vCPUs (AMD EPYC).", "Our DFT code, r²SCAN DFPT Γ-point phonons, permittivity and Born charges with their ground state (18 atoms, 75 k-points, further k-points of its own for the field's response): 22 s on 16 vCPUs (AMD EPYC).", "pydefect, finite-size charge corrections, 14 runs: 2 to 5 s each on 4 vCPUs (AMD EPYC), summing to 37 s.", "Its runs, timed or not, include those on the perfect crystal, and the semilocal search for the defect's structures."]}}